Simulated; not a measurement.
{"formula": "KHF2", "space_group": "I4/mcm", "property": "the electronic and static permittivities, Born charges and optical vibrations at Γ", "method": {"name": "the dielectric response, starting from the crystal as relaxed in r²SCAN+D3", "program": "our DFT code", "run_in": "r²SCAN+D3", "as_run": ["Our DFT code calculated the response to a field and the vibrations at Γ by perturbation theory in r²SCAN+D3, for the relaxed crystal."], "by_quantity": ["birefringence: r²SCAN+D3, of the electrons alone, at long wavelengths; in size", "refractive index: r²SCAN+D3, of the electrons alone, at long wavelengths"], "in_general": "Perturbation theory gives the electronic permittivity and, except in most magnets, the Born charges. Where it can't take the ground state's functional, another stands in. Harmonic vibrations give the ions' part. Against measurements, r²SCAN's electronic permittivity was typically 5% off (HSE06's 2%), at worst 31% high or 66% low, and the top frequency 3%. Across 120 crystals, r²SCAN's static permittivity was typically 4% off below 20, and 21% above. Our DFT code gives the electrons' response and force constants. A repeat uses VASP. Our own scripts take slopes where runs give only forces or Berry phases, impose symmetry and sum rules, find the modes, and apply Gonze and Lee's formulas."}, "notes": ["Our DFT code calculated the response to a field and the vibrations at Γ by perturbation theory in r²SCAN+D3, for the relaxed crystal."], "structure": {"cell": {"a": 5.585, "c": 6.676}, "sites": [["K", "4a", 0, 0, 0.25], ["H", "4d", 0, 0.5, 0], ["F", "8h", 0.144, 0.644, 0]], "relaxed_in": "r²SCAN+D3", "starting_structure": "a measured one from the Crystallography Open Database"}, "values": {"electronic_permittivity": 1.89, "static_permittivity": 5.9, "refractive_index": 1.375, "birefringence": 0.022, "lowest_optical_vibration_at_Γ_in_cm⁻¹": 98, "highest_vibration_at_Γ_without_the_longitudinal_shift_in_cm⁻¹": 1378, "highest_vibration_at_Γ_with_the_longitudinal_shift_in_cm⁻¹": 1713}, "notes_on_the_results": {"notes": ["Electronic permittivity ε∞, with the ions held: 1.91 in the plane of a and b and 1.85 along c, with a mean of 1.89. Well below the gap and above the vibrations, the mean gives a refractive index of 1.375, and the birefringence is 0.022, with the lower index for a field along c.", "Born charges in e, as means over directions: K +1.16, H +0.92 (principal values +0.33, +0.39 and +2.05), F −1.04 (principal values −1.52, −0.84 and −0.76).", "Static permittivity, with the ions free and the cell held: 6.72 in the plane of a and b and 4.29 along c, with a mean of 5.91. Of the 4.02 that the ions add to the mean, 1.76 comes from the vibration at 141 cm⁻¹ (kinetic energy 70% F and 29% K), 0.79 from that at 173 cm⁻¹ (50% K and 49% F) and 0.63 from that at 198 cm⁻¹ (77% F and 21% K). The polar vibrations' mean frequency, weighted by what each adds and taken over inverse squares, is 175 cm⁻¹.", "Optical vibrations at Γ, without the longitudinal shift, in cm⁻¹: 98 (×2), 126, 141* (×2), 150, 163, 164 (×2), 173*, 198* (×2), 220, 642, 651, 1213* (×2), 1233*, 1286, 1378* (×2). Those marked * are infrared-active. The lowest one's kinetic energy is 52% K and 48% F, and the highest one's 98% H. With the field that a long polar wave brings, the highest frequency in any direction is 1713 cm⁻¹."]}, "run_times": {"this_calculation": ["Our DFT code, r²SCAN+D3 DFPT Γ-point phonons, permittivity and Born charges with their ground state (8 atoms, 5×5×5 k-mesh): 49 s on 16 vCPUs (AMD EPYC)."]}}